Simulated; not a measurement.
{"formula": "Sc6Ni18Ge11", "space_group": "Immm", "property": "relaxed structure and formation energy", "method": {"name": "r²SCAN", "program": "dft", "known_error": "On alloys and other crystals with few anions or none in our tests, it missed measured formation enthalpies by 0.05 eV per atom and volumes by 1.5% on average. Its competing phases and elements may have used any of our builds. Put on one zero, their energies agreed within 0.13 meV per atom in nine of ten, but about one magnetic run in fifty ended in another state."}, "notes": ["A learned potential took the relaxation's first steps, and DFT finished it. No distortion of lower symmetry was looked for, except any that an order of spins or orbitals brings, so the crystal may be unstable against one.", "The hull is built from a list of measured and predicted phases of these elements, in the same method. Most of those were relaxed by a learned potential and then loosely by DFT, which in a few left the potential's cell as it was.", "In our tests the cohesive energies of 22 transition metals missed by 0.4 eV per atom on average, and a compound carries its elements' errors in proportion.", "The states at the Fermi level are averaged over about 0.1 eV.", "A label such as Sc1 counts that element's sites, in the structure's order.", "The formation energy is relative to hcp Sc (ferromagnetic in r²SCAN, unlike the real metal; the moments lower that metal by about 40 meV per Sc atom), ferromagnetic fcc Ni and diamond Ge.", "Our list of phases has no other structure of this formula, so none was compared."], "structure": {"cell": {"a": 8.141, "b": 12.423, "c": 18.193}, "sites": [["Sc", "4i", 0, 0, 0.1305], ["Sc", "4i", 0, 0, 0.3104], ["Sc", "8l", 0, 0.3165, 0.2806], ["Sc", "8n", 0.2052, 0.3183, 0], ["Ni", "4g", 0, 0.1184, 0], ["Ni", "4j", 0.5, 0, 0.0671], ["Ni", "8l", 0, 0.1677, 0.4232], ["Ni", "8l", 0, 0.4007, 0.1142], ["Ni", "8m", 0.2345, 0, 0.4243], ["Ni", "8m", 0.3355, 0, 0.292], ["Ni", "16o", 0.167, 0.1534, 0.2174], ["Ni", "16o", 0.2204, 0.3524, 0.4153], ["Ge", "2c", 0.5, 0.5, 0], ["Ge", "2d", 0.5, 0, 0.5], ["Ge", "4e", 0.2289, 0, 0], ["Ge", "4h", 0, 0.3218, 0.5], ["Ge", "8l", 0, 0.2151, 0.1143], ["Ge", "8m", 0.3234, 0, 0.1692], ["Ge", "16o", 0.2344, 0.1677, 0.3432]], "relaxed_in": "r²SCAN", "before_relaxation": {"source": "a calculated one from the Materials Project", "space_group": "Immm", "cell": {"a": 8.199, "b": 12.515, "c": 18.389}, "sites": [["Sc", "4i", 0, 0, 0.13], ["Sc", "4i", 0, 0, 0.3097], ["Sc", "8l", 0, 0.3172, 0.2809], ["Sc", "8n", 0.2045, 0.3182, 0], ["Ni", "4g", 0, 0.1179, 0], ["Ni", "4j", 0.5, 0, 0.0672], ["Ni", "8l", 0, 0.1677, 0.4232], ["Ni", "8l", 0, 0.4005, 0.1139], ["Ni", "8m", 0.2335, 0, 0.4241], ["Ni", "8m", 0.3362, 0, 0.2921], ["Ni", "16o", 0.1658, 0.1532, 0.2178], ["Ni", "16o", 0.2188, 0.351, 0.414], ["Ge", "2c", 0.5, 0.5, 0], ["Ge", "2d", 0.5, 0, 0.5], ["Ge", "4e", 0.2308, 0, 0], ["Ge", "4h", 0, 0.3218, 0.5], ["Ge", "8l", 0, 0.2147, 0.114], ["Ge", "8m", 0.323, 0, 0.1692], ["Ge", "16o", 0.2334, 0.1679, 0.3432]]}}, "values": {"formation_energy_eV_per_atom": -0.58, "energy_above_hull_meV_per_atom": 0, "cohesive_energy_eV_per_atom": 4.88, "band_gap_eV": 0.0, "states_at_fermi_level_per_eV_per_atom": 0.45, "unenhanced_sommerfeld_coefficient_mJ_per_K2_per_mol_of_atoms": 1.05, "density_g_per_cm3": 7.67, "volume_Å3_per_atom": 13.14, "magnetic_order": "none", "dimensions_of_bonding": 3, "is_polar": false, "nearest_neighbours_Å": {"Ni–Ge": 2.24, "Sc–Ge": 2.69, "Sc–Ni": 2.69}, "neighbours": {"Sc1": "6 Ge (2 at 2.69, 2 at 2.73 and 2 at 3.02 Å), 10 Ni (2 at 2.79, 4 at 2.83 and 4 at 3.04 Å) and 1 Sc at 3.27 Å", "Sc2": "10 Ni at 2.75 to 2.92 Å, 4 Ge at 2.89 Å and 1 Sc at 3.27 Å", "Sc3": "10 Ni at 2.70 to 3.20 Å and 6 Ge (2 at 2.85, 2 at 2.89 and 2 at 3.13 Å)", "Sc4": "9 Ni at 2.69 to 2.99 Å, 7 Ge at 2.81 to 3.29 Å and 1 Sc at 3.34 Å", "Ni1": "4 Ge (2 at 2.37 and 2 at 2.40 Å), 5 Ni (4 at 2.77 and 1 at 2.94 Å) and 4 Sc (2 at 2.79 and 2 at 2.99 Å)", "Ni2": "6 Ge (2 at 2.35, 2 at 2.52 and 2 at 2.53 Å) and 5 Ni (1 at 2.44 and 4 at 2.59 Å)", "Ni3": "4 Ge (1 at 2.37, 2 at 2.40 and 1 at 2.51 Å), 4 Sc (2 at 2.78, 1 at 2.92 and 1 at 3.18 Å) and 5 Ni (1 at 2.79, 2 at 2.83 and 2 at 2.92 Å)", "Ni4": "4 Ge (1 at 2.31, 1 at 2.42 and 2 at 2.45 Å), 5 Ni (1 at 2.47, 2 at 2.50 and 2 at 2.59 Å) and 3 Sc (2 at 2.86 and 1 at 3.20 Å) [icosahedron]", "Ni5": "4 Ge (1 at 2.35, 2 at 2.55 and 1 at 2.56 Å), 6 Ni at 2.54 to 2.83 Å and 3 Sc (2 at 2.69 and 1 at 2.82 Å)", "Ni6": "3 Ge (1 at 2.24 and 2 at 2.43 Å), 6 Ni at 2.50 to 2.71 Å and 3 Sc (1 at 2.75 and 2 at 2.96 Å)", "Ni7": "4 Ge at 2.36 to 2.61 Å, 3 Ni (1 at 2.58, 1 at 2.71 and 1 at 2.72 Å) and 4 Sc at 2.70 to 2.89 Å", "Ni8": "5 Ge at 2.40 to 2.65 Å, 5 Ni at 2.58 to 3.08 Å and 3 Sc (1 at 2.69, 1 at 3.04 and 1 at 3.07 Å)", "Ge1": "8 Ni (4 at 2.35 and 4 at 2.51 Å) [cube]", "Ge2": "8 Ni (4 at 2.42 and 4 at 2.56 Å) and 4 Sc at 2.81 Å [icosahedron]", "Ge3 and Ge4": "8 Ni at 2.37 to 2.53 Å and 2 Sc at 2.96 to 3.02 Å", "Ge5": "6 Ni at 2.31 to 2.48 Å, 3 Sc (1 at 2.69 and 2 at 2.96 Å) and 2 Ge at 2.72 Å", "Ge6": "6 Ni at 2.24 to 2.45 Å and 3 Sc (1 at 2.73 and 2 at 2.85 Å)", "Ge7": "7 Ni at 2.36 to 2.65 Å, 1 Ge at 2.72 Å and 4 Sc (2 at 2.89, 1 at 2.90 and 1 at 3.13 Å) [distorted icosahedron]"}, "lowest_mixture_of_other_formulas": [{"formula": "Sc2Ni12Ge7", "space_group": "P-6", "share_of_atoms": 0.464, "formation_energy_eV_per_atom": -0.451, "structure_is_from": "Alexandria"}, {"formula": "Sc6Ni16Ge7", "space_group": "Fm-3m", "share_of_atoms": 0.289, "formation_energy_eV_per_atom": -0.6, "structure_is_from": "the Materials Project"}, {"formula": "Sc3Ni4Ge4", "space_group": "Immm", "share_of_atoms": 0.248, "formation_energy_eV_per_atom": -0.764, "structure_is_from": "the Materials Project"}], "energy_above_that_mixture_meV_per_atom": -8}, "notes_on_the_results": {"notes": ["The relaxed crystal is itself among the listed phases, one from the Materials Project, and the Materials Project or the COD lists a sample in its space group.", "No lower state came from starting with parallel or opposed spins."]}, "run_times": {"relaxation_and_ground_state": ["The learned potential PET-OMat, first guess at the structure, which DFT may not use (70 atoms): 8 s on 4 vCPUs (AMD EPYC).", "r²SCAN single point, 16 runs: from 36 s (70 atoms, 96 k-points) to 9.8 min (70 atoms, 45 k-points, spin-polarised, light settings) on 16 vCPUs, summing to 47 min.", "r²SCAN relaxation (70 atoms, 45 k-points, 5 steps): 2.5 min on 16 vCPUs (Intel Xeon).", "r²SCAN single point with band energies (70 atoms, 72 k-points, bands at 54 k-points): 2.5 min on 16 vCPUs (Intel Xeon).", "Together these used 14 vCPU-hours."]}}